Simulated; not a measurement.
{"formula": "Nb2Mn3Ni", "space_group": "P6_3/mmc", "property": "magnetocrystalline anisotropy and orbital moments", "method": {"name": "r²SCAN with spin–orbit coupling, in the projected form, by second variation, summed by tetrahedra, without the spins' canting", "program": "dft", "known_error": "On 20 ferromagnetic metals in our tests, given their measured structures and orders, it had the measured easy direction for 16 and the anisotropy constant within a factor of two for 10, but another order can reverse its sign. r²SCAN has no unique form for spins that can tilt. On 60 random magnets with small cells, in the DFT code but with smearing, older PAW data and coarser k-meshes, the spin–orbit part in its multicollinear form, which we trust less, differed from the projected form's by a median of 21%, and had the other sign for 6."}, "notes": ["The anisotropy is for 0 K, and includes the dipolar energy. We haven't tested the orbital moments against measurements.", "The remaining notes are on the crystal's structure and ground state.", "r²SCAN can give a metal moments that are too large, or that the real one lacks, and can choose the wrong order."], "caution": "The crystal's structure or ground state is in some doubt; see the notes after the results.", "structure": {"cell": {"a": 4.987, "c": 7.927}, "sites": [["Nb", "4f", "1/3", "2/3", 0.0658], ["Mn", "6h", 0.8293, 0.6586, 0.25], ["Ni", "2a", 0, 0, 0]], "relaxed_in": "r²SCAN", "starting_structure": "a calculated one from the Alexandria database"}, "values": {"anisotropy_constant_MJ_per_m3": 1.38, "anisotropy_energy_meV_per_magnetic_atom": 0.18, "easy_axis": "c", "hard_axis": "[120]", "direction_is_clear_of_the_k_point_error": true, "orbital_moments_μB": {"spins along c": {"Nb": -0.001, "Mn": 0.004, "Ni": 0.047}, "spins along a": {"Nb": 0.002, "Mn": 0.005, "Ni": 0.045}}}, "ground_state": {"method": "r²SCAN", "program": "dft", "energy_above_hull_meV_per_atom": null, "magnetic_order": "antiferromagnetic"}, "notes_on_the_results": {"notes": ["In the calculated order, spins are opposed in 2/3 of the Mn–Mn pairs at 2.43 Å and in none of the Mn–Ni pairs at 2.47 Å. The real crystal's pattern can be another.", "Spin–orbit coupling is added to the collinear state by second variation. In r²SCAN the spin moments within atomic spheres are Nb ±0.19, Mn ±2.98, Ni ±0.73 μB. The magnetic atoms are taken to be those of Mn and Ni.", "The easiest direction is c. Spins along a cost 0.184 meV per magnetic atom more, and along [120], the hardest, 0.231. The barrier between the first two is K = 1.38 MJ/m³, to within about 0.06 from the k-points and how they are summed. The order has less symmetry than the crystal, and this is for the domain whose spins are reversed by the shortest step along [110] and kept by that along a.", "In meV per magnetic atom, the energy along a less that along c is made of +0.212 from spin–orbit coupling in second variation with smearing, −0.015 from removing the smearing and −0.013 from the dipolar fields between the atoms (without a sample's shape). Half the change in each element's spin–orbit energy is Nb +0.188, Mn +0.028, Ni −0.003. That splits what two elements cause together equally between them, and would add up to the first part if second order were exact.", "Orbital moments are means over a site's atoms, projected on orthogonalised (Löwdin) atomic orbitals, in second variation, and positive where parallel to the atom's spin.", "The dipolar part is summed over the spin density of the run without spin–orbit coupling. It leaves out each atom's field on itself, taking an atom to be all the points that lie nearest to it. With touching spheres as the atoms, it would be −0.011 meV per magnetic atom, in place of −0.013.", "In its projected form, r²SCAN sees the spin density only along the direction that is being tested, so a tilt of the spins away from that direction has no exchange field. Symmetry lets the spins cant when they lie along some of these directions. The projected form leaves out the energy of that canting, which can exceed the whole anisotropy, and reverse its sign.", "The finest k-mesh has 1,024 points. The directions' energies are summed on it by tetrahedra, which have no smearing but converge more slowly with the k-mesh. The density, the spin and orbital moments and the elements' shares have a Gaussian smearing of 0.1 eV. The PAW data and the cutoff, of 528 eV, are the defaults of the DFT code.", "The remaining notes are on the crystal's structure and ground state.", "In its magnetic order, a distortion strains the crystal by up to 1.3% and shifts atoms by up to 0.08 Å, which is averaged out in the structure that is given.", "The energy above the hull isn't given."]}, "run_times": {"this_property": ["r²SCAN single point (24 atoms, 128 k-points, spin-polarised): 39 s on 16 vCPUs (Intel Xeon).", "NumPy and SciPy, dipolar sum over the spin density: 8 s on 16 vCPUs (Intel Xeon).", "r²SCAN single point with force-theorem magnetic anisotropy, continued from the converged state (24 atoms, 128 k-points, 1,024-point k-mesh for the non-self-consistent bands, spin-polarised): 7.7 min on 16 vCPUs (Intel Xeon).", "Together these used 2.3 vCPU-hours."]}}